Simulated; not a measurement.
{"formula": "SrSnO3", "space_group": "I4/mcm", "property": "point defect", "of": {"defect": "O vacancy", "site": ["O", "4a", 0, 0, 0.25]}, "method": {"name": "DD-RSH-CAM supercell at one k-point, with the atoms held where r²SCAN left them after a search in PBEsol, and corrected for its size", "program": "VASP 6.6.1, with our DFT code for the band gap and the permittivities, and pydefect 0.10.1 for the correction", "known_error": "Seven anion vacancies' levels were 0.2 eV from measured ones on average."}, "notes": ["In our tests on nine oxides of Zn, Cd or main-group metals, DD-RSH-CAM's gap was always wider than the measured one, by 0.7 eV on average. So this gap may be too wide, and levels may lie nearer one edge or both than is given.", "The remaining notes are on the crystal's structure and ground state.", "A real form can lie above another if it is made at high pressure or temperature. DFT can also misrank two forms, as r²SCAN puts rutile above anatase, and hcp Co above bcc.", "The gap in r²SCAN is typically 20 to 30% too narrow, by our tests."], "caution": "Some of these results are doubtful; see the notes after them.", "values": {"host_band_gap_eV": 4.81, "stable_charges": null, "transition_levels": [{"charges": "+2/0", "above_valence_band_eV": null, "below_conduction_band_eV": null}]}, "structure": {"cell": {"a": 5.675, "c": 8.225}, "sites": [["Sr", "4b", 0, 0.5, 0.25], ["Sn", "4c", 0, 0, 0], ["O", "4a", 0, 0, 0.25], ["O", "8h", 0.1979, 0.6979, 0]], "relaxed_in": "r²SCAN", "starting_structure": "a calculated one from the Materials Project"}, "ground_state": {"method": "r²SCAN", "program": "our DFT code", "energy_above_hull_meV_per_atom": 7, "magnetic_order": "none"}, "notes_on_the_results": {"notes": ["Charges from +2 to 0 were calculated, in a supercell of 60 atoms whose images lie 9.9 Å apart. There, at one mean-value k-point, away from Γ, VASP relaxed eight defect structures with PBEsol, and then, with r²SCAN, the best at each charge that the defect held. A relaxation stops, often at its first step in the second functional, once it is predicted to gain under 4 meV more in the first or 8 meV in the second, and that gain is counted. One that runs out of steps may have up to 50 meV left. The size correction (after Kumagai and Oba) uses a static permittivity of 15.2 to 18.8 by axis. Of two sites it is on the one that is lowest at a charge of +2, by 0.12 eV in PBEsol. Its other charges were started only there, and on another site its levels may differ.", "VASP then ran DD-RSH-CAM on two of the defect's structures and on the perfect cell, with the atoms held. Those are the states that were stable in r²SCAN or might become so, and the hybrid hasn't tested any other charge. The valence-band top is the perfect cell's highest level, moved by r²SCAN's step from its k-point to the true top, and the gap of 4.8 eV is DD-RSH-CAM's by our DFT code. These values leave out spin–orbit coupling, which hardly changes the ground state's gap. DD-RSH-CAM's share of exact exchange falls from 100% at short range to 25% at long range, which is the inverse of the crystal's electronic permittivity, and is half way between at 0.3 Å.", "As the Fermi level rises through the gap, the defect's charge seems to go from +2 to 0. (+2/0) isn't settled: at a charge of +1, the search for a trapped electron found only one that has at most a quarter of its orbital on any one atom, and whose depth this method can't give. Such a carrier can still be a small polaron that one atom shares with its neighbours. By r²SCAN or r²SCAN+rVV10, with the self-interaction taken out, most that we examined had over two thirds of their orbital on seven atoms. Whatever that state's energy, the charges +2 and 0 cross 3.83 eV above the valence-band top and 0.98 eV below the conduction-band bottom. The charge of 0 may not be stable at all, since the state at a charge of +1 may lie lower. No negative state was found to be stable in the gap.", "Counting from the valence-band top, the study from r²SCAN's energies, in HSE06's gap of 3.5 eV, has (+2/0) unsettled at 2.79 eV. Not all of that study's levels are settled.", "At a charge of +2, its 2 nearest Sn (at first 2.06 Å away) move about 0.15 Å outwards. At a charge of 0, its 2 nearest Sn (at first 2.06 Å away) move about 0.2 Å inwards.", "At a charge of +2, DD-RSH-CAM leaves a force of 0.8 eV/Å, net of any in the perfect cell, on an atom, so that state might gain up to some tenths of an eV by relaxing.", "No run was made at a negative charge, since the search stops where PBEsol shows no level of the defect's own for more electrons, so such a state isn't ruled out.", "The remaining notes are on the crystal's structure and ground state.", "The crystal lies 7 meV per atom above another structure of this formula, a measured one (COD 9014162) in space group Pnma."]}, "run_times": {"this_property": ["Our DFT code, r²SCAN DFPT permittivity and Born charges with their ground state (10 atoms, 5×5×5 k-mesh, further k-points of its own for the field's response): 8 s on 16 vCPUs (AMD EPYC).", "Our DFT code, RPA@r²SCAN dielectric matrix at one q-point with its ground state (10 atoms, 4 k-points, 1,189 empty bands, 150 eV screening cutoff): 12 s on 16 vCPUs (AMD EPYC).", "Our DFT code, DD-RSH-CAM single point (10 atoms, 75 k-points): 19 s on 16 vCPUs (AMD EPYC).", "Our DFT code, DD-RSH-CAM's screened stand-in single point with band energies (10 atoms, 75 k-points, bands at 3 k-points): 32 s on 16 vCPUs (AMD EPYC).", "Our DFT code, HSE06 single point with band energies (10 atoms, 75 k-points, bands at 3 k-points): 27 s on 16 vCPUs (AMD EPYC).", "Our DFT code, r²SCAN single point with band energies (10 atoms, 5×5×5 k-mesh, bands at 4 k-points): 6 s on 4 vCPUs (AMD EPYC).", "Our DFT code, r²SCAN DFPT Γ-point phonons, permittivity and Born charges with their ground state (10 atoms, 5×5×5 k-mesh, further k-points of its own for the field's response): 19 s on 16 vCPUs (AMD EPYC).", "pydefect, finite-size charge corrections, 11 runs: 2 to 4 s each on 4 vCPUs, summing to 28 s.", "Its runs, timed or not, include those on the perfect crystal, and the semilocal search for the defect's structures."]}}